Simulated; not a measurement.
{"formula": "LaIrGe", "space_group": "Pnma", "property": "Bader charges", "method": {"name": "r²SCAN, with Bader's analysis of the density", "program": "our DFT code", "known_error": "In our tests on over 100 crystals, our DFT code's and VASP's mean charges of an element differed by 0.01 e in the median, and by about 0.3 e at most, in perchlorates, where our DFT code's match a calculation with all the electrons."}, "notes": ["A Bader charge is not an oxidation state: in a salt it's usually smaller, and in an alloy it also counts how the atoms share the space.", "Our own script averages the atoms' charges, and gives any maximum of the density on a bond between two like atoms of a non-metal or metalloid to those atoms.", "Electrons between the atoms, as in an electride, count as an atom's unless the density has a maximum there.", "The values leave out spin–orbit coupling."], "caution": "The crystal's structure or ground state is in some doubt; see the notes after the results.", "values": {"mean_charges_e": {"La": 1.46, "Ir": -1.32, "Ge": -0.14}, "mean_basin_volumes_Å3": {"La": 20.5, "Ir": 24.2, "Ge": 17.6}}, "structure": {"cell": {"a": 7.363, "b": 4.55, "c": 7.445}, "sites": [["La", "4c", 0.0245, 0.25, 0.1905], ["Ir", "4c", 0.3045, 0.25, 0.9051], ["Ge", "4c", 0.1702, 0.25, 0.5835]], "relaxed_in": "r²SCAN", "starting_structure": "a calculated one from the Alexandria database"}, "ground_state": {"method": "r²SCAN", "program": "our DFT code", "energy_above_hull_meV_per_atom": 56, "magnetic_order": "none"}, "notes_on_the_results": {"notes": ["The remaining notes are on the crystal's structure and ground state.", "The crystal lies 56 meV per atom above another structure of this formula, one built by analogy with a form of LaIrSi, in space group P2_13.", "Another structure of this formula, one from the Materials Project in space group I4_1md, lies 50 meV per atom below the crystal."]}, "run_times": {"this_property": ["Our DFT code, r²SCAN single point with Bader charges (12 atoms, 350 k-points): 54 s on 4 vCPUs (Intel Xeon)."]}}